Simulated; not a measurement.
{"formula": "Mn3SiN", "space_group": "Cmcm", "property": "electric field gradients and quadrupole couplings", "method": {"name": "r²SCAN", "program": "dft", "known_error": "In our tests on 74 crystals, none a known magnet or with a U, 83 quadrupole couplings lay typically 10% from the measured ones, but small ones can be far off, and in four salts with nearly degenerate d orbitals Fe's Mössbauer splittings were mostly 1.6 to 3 times too large."}, "notes": ["The gradients are for atoms at rest. Vzz is the tensor's principal value of largest size. A coupling is the size of eQVzz/h, for the isotope's tabulated quadrupole moment Q (Stone, IAEA, INDC(NDS)-0833, 2021). A site's number counts its element's sites in the structure's order.", "The gradients are those of the magnetic state, whose order, uneven filling of the orbitals or slight distortion can give a site a gradient or an asymmetry that the structure's symmetry forbids. Where it makes a site's atoms differ, the largest is given. An NQR line leaves out the hyperfine field of that order, which would split it.", "The remaining notes are on the crystal's structure and ground state.", "r²SCAN can give a metal moments that are too large, or that the real one lacks, and can choose the wrong order."], "caution": "Some of these results are doubtful; see the notes after them.", "values": {"sites": {"Mn1": {"Vzz_1e21_V_per_m2": -3.86, "asymmetry": 0.66, "Vzz_axis": "along c", "isotope": "55Mn", "quadrupole_coupling_size_MHz": 30.8, "highest_NQR_line_MHz": 8.62}, "Mn2": {"Vzz_1e21_V_per_m2": -1.29, "asymmetry": 0.71, "Vzz_axis": "at 74° to its shortest bond (to N)", "isotope": "55Mn", "quadrupole_coupling_size_MHz": 10.3, "highest_NQR_line_MHz": 2.86}, "Si": {"Vzz_1e21_V_per_m2": 3.26, "asymmetry": 0.02}, "N": {"Vzz_1e21_V_per_m2": 0.56, "asymmetry": 0.93, "isotope": "14N", "quadrupole_coupling_size_MHz": 0.279, "highest_NQR_line_MHz": 0.274}}}, "structure": {"cell": {"a": 2.902, "b": 10.312, "c": 7.593}, "sites": [["Mn", "4c", 0, 0.0426, 0.25], ["Mn", "8f", 0, 0.3678, 0.0499], ["Si", "4c", 0, 0.7384, 0.25], ["N", "4a", 0, 0, 0]], "relaxed_in": "r²SCAN", "starting_structure": "a calculated one from the Open Quantum Materials Database"}, "ground_state": {"method": "r²SCAN", "program": "dft", "energy_above_hull_meV_per_atom": 91, "magnetic_order": "antiferromagnetic"}, "notes_on_the_results": {"notes": ["By Löwdin's projections, Mn1's d orbitals hold 5.71 electrons, and dxy + dx²−y² − (dxz + dyz)/2 − dz² is +0.22, with z along the axis of Vzz; Mn2's d orbitals hold 5.72 electrons, and dxy + dx²−y² − (dxz + dyz)/2 − dz² is −0.21, with z along the axis of Vzz. These counts move charge from anions to cations, so they compare only between sites with like neighbours, and to about 0.03 electron. A positive imbalance makes Vzz more positive, but uneven p orbitals, which aren't counted, often outweigh it.", "At Si and N, a coarser mesh of k-points may change the gradient by up to a quarter, or by 0.04 × 10²¹ V/m² where it is small.", "Where the asymmetry is near 1, Vzz's sign and axis say little.", "The remaining notes are on the crystal's structure and ground state.", "In its magnetic order, a distortion strains the crystal by up to 0.7% and shifts atoms by up to 0.05 Å, which is averaged out in the structure that is given."]}, "run_times": {"this_property": ["r²SCAN single point with electric field gradients, 2 runs (20 atoms, spin-polarised): 91 s (432 k-points) and 2.5 min (840 k-points) on 16 vCPUs (AMD EPYC).", "r²SCAN single point (20 atoms, 432 k-points, spin-polarised): 1.9 min on 16 vCPUs (AMD EPYC).", "Together these used 94 vCPU-minutes."]}}